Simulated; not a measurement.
{"formula": "Ge2VO6", "space_group": "C2/c", "property": "dielectric response", "method": {"name": "r²SCAN+U (U = 1 eV on V) finite displacements for the vibrations and the Born charges, by forces and Berry phases, and HSE06 perturbation theory for the electronic permittivity, at 0 K, in its magnetic order", "program": "dft", "known_error": "In our tests of this method on magnetic insulators in which HSE06 gave a value, most of them with a U, the electronic permittivity was typically 5% from the measured one (12 crystals, whose mean errors reached 10%), and the static one typically 7% (15, many measured at room temperature, whose mean errors reached 21%)."}, "notes": ["Perturbation theory here doesn't take r²SCAN with spin, so the electronic permittivity is HSE06's, on the same structure.", "The indices and the reflectance, at normal incidence, hold well below the gap and above the vibrations, and the polarisability is by Clausius and Mossotti's relation. A single permittivity is a mean over directions, and the single index and the reflectance follow from the mean electronic permittivity. The principal indices are listed lowest first, and the birefringence is their spread.", "Tensors have x along a and y in the plane of a and b, and a Born tensor is that of the atom at its site's listed position, with a row for each direction of the field. An element's sites are numbered in the structure's order.", "The listed frequencies are harmonic, at Γ and transverse, with each degenerate set given once. Stability away from Γ wasn't calculated.", "The remaining notes are on the crystal's structure and ground state.", "r²SCAN+U can choose the wrong magnetic order, or give one to a crystal that really has none.", "A U can give moments to a compound with one d electron that really has none, as it does the metal SrVO₃, and VO₂, whose ions really pair."], "caution": "Some of these results are doubtful; see the notes after them.", "structure": {"cell": {"a": 9.955, "b": 8.81, "c": 5.516, "beta": 110.53}, "sites": [["Ge", "8f", 0.2036, 0.088, 0.2658], ["V", "4e", 0, 0.3989, 0.25], ["O", "8f", 0.1067, 0.4307, 0.6153], ["O", "8f", 0.1327, 0.0221, 0.9511], ["O", "8f", 0.1455, 0.2762, 0.2422]], "relaxed_in": "r²SCAN+U (U = 1 eV on V)", "starting_structure": "a calculated one from the Alexandria database"}, "values": {"static_permittivity": 14.9, "electronic_permittivity": 3.76, "ionic_permittivity": 11.2, "refractive_index": 1.94, "principal_refractive_indices": [1.899, 1.928, 1.987], "birefringence": 0.089, "reflectance_below_the_gap": 0.102, "electronic_polarisability_Å3_per_formula_unit": 13.0, "static_permittivity_tensor": [[19.1, 0, -5.5], [0, 9.21, 0], [-5.5, 0, 16.5]], "electronic_permittivity_tensor": [[3.88, 0, 0.14], [0, 3.72, 0], [0.14, 0, 3.67]], "born_charges_e": [{"site": "Ge", "mean": 3.87, "tensor": [[3.82, -1.25, 0.15], [-0.25, 3.93, 0.09], [0.41, -0.34, 3.87]]}, {"site": "V", "mean": 4.98, "tensor": [[5.68, 0, -0.15], [0, 4.4, 0], [-0.26, 0, 4.85]]}, {"site": "O1", "mean": -2.18, "tensor": [[-2.34, 0.5, -0.46], [0.36, -1.47, -0.85], [-0.45, -0.35, -2.75]]}, {"site": "O2", "mean": -1.86, "tensor": [[-1.52, 0.29, 0.39], [0.38, -1.7, -0.95], [0.21, -0.73, -2.35]]}, {"site": "O3", "mean": -2.32, "tensor": [[-2.8, 1.76, 0], [1.7, -2.96, 0.06], [-0.04, 0.15, -1.21]]}], "infrared_active_frequencies_cm-1": [74, 109, 165, 193, 199, 217, 243, 252, 265, 309, 319, 398, 411, 433, 492, 523, 550, 557, 662, 672, 805, 826, 889, 978], "permittivity_that_each_adds": [0.57, 4.3, 0.08, 0.23, 0.51, 0.88, 0.0, 0.46, 0.03, 0.41, 0.77, 0.02, 0.26, 0.42, 0.45, 0.47, 0.08, 0.01, 0.63, 0.02, 0.11, 0.29, 0.16, 0.02], "other_optical_frequencies_cm-1": [85, 99, 131, 133, 165, 182, 196, 225, 242, 249, 297, 312, 317, 343, 369, 423, 464, 509, 524, 553, 553, 726, 747, 780, 883, 902, 983], "highest_polar_longitudinal_frequency_cm-1": 1002}, "ground_state": {"method": "r²SCAN+U", "program": "dft", "energy_above_hull_meV_per_atom": 97, "magnetic_order": "ferromagnetic"}, "notes_on_the_results": {"notes": ["Of the 11.2 that the ions add to the mean permittivity, 4.30 comes from the vibration at 109 cm⁻¹ (kinetic energy 55% V, 30% Ge and 15% O). The lowest vibration that adds 0.1 or more is at 74 cm⁻¹ (90% O), and adds 0.57. The polar vibrations' mean frequency, weighted by what each adds and taken over inverse squares, is 145 cm⁻¹.", "The lowest optical vibration's kinetic energy is 90% O, and the highest one's 95% O.", "Where the gap without exact exchange is narrow or closed, as it is here, HSE06's electronic permittivity can be far off.", "The structure's symmetry forbids piezoelectricity.", "For comparison, the crystal was relaxed again and calculated wholly in PBEsol, with a U of 2.4 eV on V. Its volume there is 0.1% larger. That gives a mean electronic permittivity of 4.66 and a static one of 14.1, with the lowest vibration at 77 cm⁻¹. That relaxation, and any run in PBEsol with phonons or Berry phases, count in this record's times, but not in its values.", "The remaining notes are on the crystal's structure and ground state.", "The crystal lies 97 meV per atom above another structure of this formula, one from our own calculations in space group P4_2/mnm."]}, "run_times": {"this_property": ["r²SCAN+U finite-difference Γ-point phonons with their ground state (18 atoms, 120 k-points, spin-polarised): 17 min on 16 vCPUs (AMD EPYC).", "r²SCAN+U single point with Berry-phase polarisation, 28 runs (18 atoms, 252 k-points, spin-polarised): 1.9 to 4.4 min each on 16 vCPUs (AMD EPYC), summing to 97 min.", "HSE06 single point (18 atoms, 36 k-points, spin-polarised): 3.8 min on 16 vCPUs (AMD EPYC).", "HSE06 DFPT permittivity and Born charges with their ground state (18 atoms, 36 k-points, spin-polarised): 22 min on 32 vCPUs (AMD EPYC).", "PBEsol+U single point, 5 runs (18 atoms, spin-polarised): from 7 s (30 k-points, light settings) to 43 s (175 k-points) on 4 vCPUs, summing to 83 s.", "PBEsol+U search for the lowest filling of the orbitals, 2 runs (18 atoms, 12 k-points, spin-polarised, light settings): 12 to 45 s each on 4 vCPUs (Intel Xeon).", "PBEsol+U relaxation (18 atoms, 36 k-points, spin-polarised, 7 steps): 22 s on 4 vCPUs (Intel Xeon 6975P-C).", "PBEsol+U single point with band energies (18 atoms, 175 k-points, bands at 107 k-points, spin-polarised): 3 s on one H100 GPU.", "PBEsol+U single point with band energies, 2 runs (18 atoms, 175 k-points, spin-polarised): 22 s (bands at 17 k-points) and 61 s (bands at 30 k-points) on 4 vCPUs.", "PBEsol+U DFPT Γ-point phonons, permittivity and Born charges with their ground state (18 atoms, 120 k-points, 480-point k-mesh for the field's response in a reduced basis, spin-polarised): 30 min on 16 vCPUs (AMD EPYC).", "Together these used 51 vCPU-hours and 3 s of an H100."]}}